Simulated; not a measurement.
{"formula": "C7H6O3S", "space_group": "P2_1/c", "property": "relaxed structure and formation energy", "method": {"name": "r²SCAN+rVV10", "program": "dft", "known_error": "On molecular and organic crystals with hydrogen in our tests, none with a Hubbard U, it put 14 formation energies 0.1 eV per atom below their measured enthalpies, and made volumes 5% too small, on average. Its competing phases and elements may have used any of our builds. Put on one zero, their energies agreed within 0.13 meV per atom in nine of ten, but about one magnetic run in fifty ended in another state."}, "notes": ["DFT took every step of the relaxation. No distortion of lower symmetry was looked for, except any that an order of spins or orbitals brings, so the crystal may be unstable against one.", "The hull is built from a list of measured and predicted phases of these elements, in the same method. Most of those were relaxed by a learned potential and then loosely by DFT, which in a few left the potential's cell as it was.", "The formation energy leaves out zero-point energy, which matters with so much hydrogen.", "The cohesive energy is relative to free atoms, and not to free molecules.", "An organic compound can lie far above the hull and still keep, since its bonds change only over high barriers.", "The groups are judged by their atoms' distances, and leave out bonds to metals.", "A label such as C1 counts that element's sites, in the structure's order.", "The formation energy is relative to graphite, H₂ molecules, O₂ molecules and orthorhombic S₈.", "Our list of phases has no other structure of this formula, so none was compared.", "In a crystal of molecules, the gap in r²SCAN+rVV10 was typically 35 to 45% narrower than by G₀W₀ in our tests."], "caution": "Some of these results are doubtful; see the notes after them.", "values": {"formation_energy_eV_per_atom": -0.25, "energy_above_hull_meV_per_atom": 315, "cohesive_energy_eV_per_atom": 4.93, "band_gap_eV": 2.61, "gap_is_direct": true, "least_direct_gap_eV": 2.61, "density_g_per_cm3": 1.71, "volume_Å3_per_atom": 9.74, "magnetic_order": "none", "covalent_groups_of_non_metals_per_formula_unit": {"C7H6O3S": 1}, "dimensions_of_bonding": 0, "is_polar": false, "nearest_neighbours_Å": {"C–H": 1.08, "C–O": 1.23, "C–C": 1.37, "C–S": 1.71}, "neighbours": {"C1": "1 H at 1.08 Å, 1 C at 1.37 Å and 1 S at 1.71 Å (C–C–S 112°)", "C2 and C4": "1 O at 1.34 to 1.35 Å and 2 C at 1.37 to 1.42 Å", "C3 and C6": "2 H at 1.09 Å (110° apart), 1 O at 1.45 Å and 1 C at 1.50 Å (O–C–C 111°)", "C5": "2 C at 1.39 and 1.43 Å (128° apart) and 1 S at 1.73 Å", "C7": "1 H at 1.11 Å, 1 O at 1.23 Å and 1 C at 1.43 Å (O–C–C 124°)", "H1, H2, H3, H4, H5 and H6": "1 C at 1.08 to 1.11 Å", "O1 and O3": "2 C at 1.34 to 1.45 Å (112° apart)", "O2": "1 C at 1.23 Å", "S": "2 C at 1.71 and 1.73 Å (92° apart)"}, "lowest_mixture_of_other_formulas": [{"formula": "H2O", "space_group": "R-3", "share_of_atoms": 0.529, "formation_energy_eV_per_atom": -1.067, "structure_is_from": "the Materials Project"}, {"formula": "C", "share_of_atoms": 0.412}, {"formula": "S", "share_of_atoms": 0.059}], "energy_above_that_mixture_meV_per_atom": 315}, "structure": {"cell": {"a": 10.769, "b": 3.922, "c": 16.393, "beta": 106.84}, "sites": [["C", "4e", 0.0793, 0.1844, 0.1419], ["C", "4e", 0.1618, 0.1805, 0.6004], ["C", "4e", 0.2295, 0.5334, 0.9879], ["C", "4e", 0.2754, 0.0391, 0.6577], ["C", "4e", 0.2764, 0.0675, 0.7424], ["C", "4e", 0.3653, 0.4994, 0.0459], ["C", "4e", 0.3751, 0.5428, 0.3161], ["H", "4e", -0.0117, 0.4429, 0.6133], ["H", "4e", 0.196, 0.7963, 0.9867], ["H", "4e", 0.2266, 0.0494, 0.4241], ["H", "4e", 0.401, 0.2621, 0.5482], ["H", "4e", 0.4303, 0.6702, 0.0258], ["H", "4e", 0.4593, 0.6673, 0.3028], ["O", "4e", 0.1401, 0.1843, 0.5149], ["O", "4e", 0.3707, -0.0065, 0.8898], ["O", "4e", 0.3711, 0.6029, 0.1322], ["S", "4e", 0.1367, 0.2332, 0.25]], "relaxed_in": "r²SCAN+rVV10", "before_relaxation": {"source": "a measured one from the Crystallography Open Database", "space_group": "P2_1/c", "cell": {"a": 10.012, "b": 4.335, "c": 16.617, "beta": 106.29}, "sites": [["C", "4e", 0.0803, 0.1086, 0.1463], ["C", "4e", 0.1612, 0.2348, 0.606], ["C", "4e", 0.2132, 0.5178, 0.9955], ["C", "4e", 0.2721, 0.0732, 0.6621], ["C", "4e", 0.2737, 0.1104, 0.7446], ["C", "4e", 0.3609, 0.5354, 0.0491], ["C", "4e", 0.3683, 0.5287, 0.3172], ["H", "4e", 0.0016, 0.512, 0.6186], ["H", "4e", 0.1655, 0.7147, 0.9995], ["H", "4e", 0.2123, 0.0118, 0.4362], ["H", "4e", 0.4088, 0.1619, 0.5457], ["H", "4e", 0.4103, 0.7014, 0.0281], ["H", "4e", 0.4405, 0.6555, 0.3087], ["O", "4e", 0.1384, 0.234, 0.5209], ["O", "4e", 0.3615, 0.0058, 0.8891], ["O", "4e", 0.3657, 0.5977, 0.1364], ["S", "4e", 0.1385, 0.1568, 0.2531]]}}, "measured": ["Measured at 120 K: a = 10.012 Å, b = 4.335 Å, c = 16.617 Å and β = 106.29° (Crystal Structure Report Archive 277, 2007; COD 1519873). The relaxed volume is 4.3% smaller. In the measured cell, the relaxed fractional coordinates put the farthest atom 0.55 Å from its measured place."], "notes_on_the_results": {"notes": ["Its cell's b ends 10% shorter than in the measured structure from which it began. The calculation leaves out thermal and zero-point expansion.", "The strongest bonds, judged by their lengths, form separate C₇H₆O₃S groups, and the shortest contact between those is H–O at 2.21 Å. Between atoms other than H it is C–O at 3.09 Å.", "No moments survive from a start with parallel spins.", "The band gap is direct, at Γ. The conduction bands are as low at a point near k = (0.38, 0, −0.5), to within 0.01 eV. Here k is in the reciprocal axes of the conventional cell."]}, "run_times": {"relaxation_and_ground_state": ["The learned potential PET-MAD, first guess at the structure, which DFT may not use (68 atoms): 25 s on 4 vCPUs (Intel Xeon).", "r²SCAN+rVV10 single point, 2 runs (68 atoms, 16 k-points, spin-polarised): 23 to 24 s each on 16 vCPUs (Intel Xeon).", "r²SCAN+rVV10 relaxation, 5 runs (68 atoms): from 22 s (60 k-points, 2 steps) to 61 s (16 k-points, 16 steps) on 16 vCPUs, summing to 3.1 min.", "r²SCAN+rVV10 single point with band energies, 3 runs (68 atoms, 18 k-points): from 11 s (bands at 10 k-points) to 42 s (bands at 56 k-points) on 16 vCPUs (Intel Xeon), summing to 71 s.", "Together these used 82 vCPU-minutes."]}}